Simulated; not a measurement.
{"formula": "Cu3Au7", "space_group": "C2/m", "property": "Bader charges", "method": {"name": "r²SCAN, with Bader's analysis of the density", "program": "our DFT code", "known_error": "In our tests on over 100 crystals, our DFT code's and VASP's mean charges of an element differed by 0.01 e in the median, and by about 0.3 e at most, in perchlorates, where our DFT code's match a calculation with all the electrons."}, "notes": ["A Bader charge is not an oxidation state: in a salt it's usually smaller, and in an alloy it also counts how the atoms share the space.", "Our own script averages the atoms' charges, and gives any maximum of the density on a bond between two like atoms of a non-metal or metalloid to those atoms.", "Electrons between the atoms, as in an electride, count as an atom's unless the density has a maximum there.", "The values leave out spin–orbit coupling."], "values": {"mean_charges_e": {"Cu": 0.41, "Au": -0.17}, "mean_basin_volumes_Å3": {"Cu": 11.3, "Au": 17.8}}, "structure": {"cell": {"a": 14.31, "b": 4.043, "c": 5.6, "beta": 102.3}, "sites": [["Cu", "2a", 0, 0, 0], ["Cu", "4i", 0.1995, 0, 0.6094], ["Au", "2c", 0, 0, 0.5], ["Au", "4i", 0.2033, 0, 0.119], ["Au", "4i", 0.3907, 0, 0.6741], ["Au", "4i", 0.4048, 0, 0.1813]], "relaxed_in": "r²SCAN", "starting_structure": "a calculated one from the Alexandria database"}, "ground_state": {"method": "r²SCAN", "program": "our DFT code", "energy_above_hull_meV_per_atom": 19, "magnetic_order": "none"}, "run_times": {"this_property": ["Our DFT code, r²SCAN single point with Bader charges (10 atoms, 576 k-points): 21 s on 16 vCPUs (AMD EPYC)."]}}